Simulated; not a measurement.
{"formula": "Rh3IrPt12", "space_group": "P4/mmm", "property": "magnetic ground state among collinear orders", "method": {"name": "r²SCAN", "program": "dft", "known_error": "On metals with no moment on V to Ni or in an f shell in our tests, it told rightly whether a magnet has a net moment or is an antiferromagnet in 4 of 7, gave moments to 7 of 18 that have no magnetic order, and made weak magnets' moments several times too large. Its competing phases and elements may have used any of our builds. Put on one zero, their energies agreed within 0.13 meV per atom in nine of ten, but about one magnetic run in fifty ended in another state."}, "notes": ["The moments are spins alone, and a site's is that within a sphere whose radius is about 0.4 of its atom's shortest bond.", "A label such as Rh1 counts that element's sites, in the structure's order.", "The values with spin–orbit coupling rest on a further run, with no atom moved and the spins started along c. All the others leave it out.", "The magnetic orders were compared without spin–orbit coupling, which is strong on Rh, and can change which is lowest."], "caution": "Some of these results are doubtful; see the notes after them.", "values": {"magnetic_order": "antiferromagnetic", "kind_of_order_is_decided_in_this_method": false, "net_moment_μB_per_formula_unit": 0.0, "site_moments_μB": {"Rh1": [0.76, -0.76], "Rh2": [0.46, -0.46], "Pt1": [0.36, -0.36], "Pt3": [0.24, -0.24], "Pt4": [0.33, -0.33], "Pt5": [0.13, -0.13]}, "with_spin_orbit": {"sizes_of_spin_moments_μB": {"Rh": 0.21, "Pt": {"from": 0.0, "to": 0.11}}}, "without_it_on_the_same_k_points": {"sizes_of_spin_moments_μB": {"Rh": {"from": 0.53, "to": 0.81}, "Pt": {"from": 0.0, "to": 0.37}}}, "list_of_orders": [{"order": "the ground state's order (spins opposed in all of the Rh2–Rh2 pairs at 7.80 Å)", "energy_meV_per_magnetic_atom": -3.9}, {"order": "parallel spins (0.4 μB on only 1/3 of the Rh and 0.2 μB on only 1/7 of the Pt)", "energy_meV_per_magnetic_atom": 0}, {"order": "no moments", "energy_meV_per_magnetic_atom": 0.5}, {"order": "parallel spins (0.7 μB on Rh)", "energy_meV_per_magnetic_atom": 28}]}, "structure": {"cell": {"a": 3.91, "c": 15.62}, "sites": [["Rh", "1a", 0, 0, 0], ["Rh", "2g", 0, 0, 0.2502], ["Ir", "1b", 0, 0, 0.5], ["Pt", "1c", 0.5, 0.5, 0], ["Pt", "1d", 0.5, 0.5, 0.5], ["Pt", "2h", 0.5, 0.5, 0.2494], ["Pt", "4i", 0, 0.5, 0.1247], ["Pt", "4i", 0, 0.5, 0.375]], "relaxed_in": "r²SCAN", "starting_structure": "a calculated one from the Alexandria database"}, "ground_state": {"method": "r²SCAN", "program": "dft", "energy_above_hull_meV_per_atom": 31}, "notes_on_the_results": {"notes": ["By their coarse meshes of k-points, the list's energies can be several meV off.", "The magnetic order is undecided, since the lowest states are too close to rank with confidence. One of them has a net moment of 3.8 μB per formula unit, and the values are for another. Spins are parallel out to 6.77 Å, and opposed in 1/6 of the Rh2–Rh2 pairs at 7.82 Å and in none of the Rh1–Rh1 pairs at 7.82 Å. The spins form (001) layers 3.9 to 7.8 Å apart, three up and three down. DFT often gives a metal weak moments that the real one lacks, so this one's may not be real.", "This is the lowest state found from 11 collinear starts. The list's distances and energies, per Rh, are from rougher runs with fewer k-points, on the structure relaxed from parallel spins. With the full k-points, and relaxed only where that promised a gain, this state lies 1.9 meV per Rh below parallel spins. Relaxing this order promised next to no gain, so its structure is the one to which the parallel start relaxed.", "By our own fit to the orders' energies, the couplings compete. So a non-collinear order, which this search leaves out, may be lower."]}}